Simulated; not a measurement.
{"formula": "TaMnFeAl", "space_group": "F-43m", "property": "magnetic moments under pressure", "method": {"name": "r²SCAN, from cells of slightly less and more volume with the shape and atoms relaxed, at 0 K", "program": "dft", "known_error": "In our tests of r²SCAN on three strongly magnetic metals, the net moment's fall with pressure was within 12% of the measured one in two of them, but three times too small in YFe₂, and in 29 crystals whose d ln m/d ln V was 1 or more, another meta-GGA found no magnetic order in half, and typically differed by a factor of two in the rest."}, "notes": ["The values leave out spin–orbit coupling.", "The remaining notes are on the crystal's structure and ground state.", "r²SCAN puts the magnetic metals Cr, Fe and Co too low in energy beside many of their compounds, so one that has been made can seem unstable, most of all where that element is among its competing phases.", "r²SCAN can give a metal moments that are too large, or that the real one lacks, and can choose the wrong order."], "values": {"log_moment_slope_with_log_volume": 1.05, "hydrostatic_bulk_modulus_GPa": 149}, "structure": {"cell": {"a": 6.119}, "sites": [["Ta", "4a", 0, 0, 0], ["Mn", "4c", 0.25, 0.25, 0.25], ["Fe", "4d", 0.75, 0.75, 0.75], ["Al", "4b", 0.5, 0.5, 0.5]], "relaxed_in": "r²SCAN", "starting_structure": "a calculated one from the Open Quantum Materials Database"}, "ground_state": {"method": "r²SCAN", "program": "dft", "energy_above_hull_meV_per_atom": 74, "magnetic_order": "ferrimagnetic"}, "notes_on_the_results": {"notes": ["With 2% less and more volume (steps of 0.02 in ln V), and the shape and atoms relaxed, in the same magnetic order, the pressure changes by +3.08 and −2.89 GPa, which is a bulk modulus of 149 GPa.", "The integral of the spin density's size, which is 1.77 μB per atom, changes by −2.16% when squeezed and by +2.05% when stretched, so d ln m/d ln V is 1.05. The net moment changes by −0.066 and +0.046 μB per formula unit."]}, "run_times": {"this_property": ["r²SCAN relaxation in a fixed cell, 3 runs (4 atoms, 15×15×15 k-mesh, spin-polarised, 1 step): 8 s each on 16 vCPUs (AMD EPYC), summing to 24 s."]}}